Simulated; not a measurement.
{"step": "Ru(cymene)(tmm)* + O* → Ru(tmm)* + cyclo[C(CH(CH3)2)CH(O)CHC(CH3)CHCH]*", "covered_by": "O*, 8 in the cell, or 5.0 a nm²", "abbreviations": {"tmm": "trimethylenemethane, C4H6", "cymene": "p-cymene, C10H14"}, "face": "Ru(0001)", "about": "Part of a network of reactions for the thermal atomic layer deposition of Ru on itself. The slab was cut from the crystal at rev-vdW-DF2's lattice (a = 2.711, c = 4.276 Å), and is 6.4 Å thick, with its lowest 50% of atoms held. In rev-vdW-DF2's tests of this slab with Cl, CO and an adatom, a finer k-mesh than the energies' moved an energy of adsorption by up to 0.01 eV (0.5%), a wider cell (where the site was the same) by 0.01 eV (0.6%), and more held layers by 0.07 eV (3.3%), where the percentages are of those energies' mean size.", "method": "Plane-wave PAW DFT in our DFT code. rev-vdW-DF2 made the structures and vibrations, from starts that learned potentials proposed, and r²SCAN+rVV10, optB88-vdW and RPBE are single points on those structures. optB88-vdW is close kin to rev-vdW-DF2, so their agreement shows little. RPBE has no dispersion, so it binds large fragments too weakly, to the slab and to each other. A star marks what is adsorbed. Energies are electronic, with no zero-point energy unless they say so. PET-MAD ran with D3 dispersion. The slab is Ru100, with its lowest 50 atoms held, in a cell of 1.59 nm² by 27.5 Å, with a dipole correction. Its k-mesh is 2×2 shifted for structures and 3×3 shifted for energies, which are extrapolated from a Gaussian smearing of 0.2 eV. Each energy had a search for lower electronic states. rev-vdW-DF2's also tested for a magnet, and the other methods have spin only where it found one. In a bond or a structure the slab's atoms are marked (s) and the layer's (l), and z is from the slab's highest atom under the layer alone. Atoms count as bonded within 1.22 times the sum of their covalent radii plus 0.1 Å, and hollows of different stacking aren't told apart. Wavenumbers are with the slab held still, so by the reduced mass the stretch of a bond to one of its atoms is too low, by up to about half where that atom is much the lighter. The layer is held still too, so the stretch of a heavy atom's bond to one of its light atoms can be several times too low. The layer's copies are spectators, and whatever the equation names is added to them. Every structure has that same count, which stay whole on the slab but are arranged anew, and its energy is taken against the layer alone, as its own search arranged it, which needn't be the lowest way. What is added can squeeze the spectators into the rest of a small cell, which can cost more than on a wide face at this coverage. Only a metal atom that is added, bare or in a complex, may bond to spectators, and not if one of its ligands is their like. Any other bond to one counts as another species, and so as another step. Whether such a layer would form, or last at a process's temperature, isn't tested here. Each reactant and product is at its lowest found, in a cell of its own with the whole layer. But Ru(cymene)(tmm)* was sought by landing the free molecule, so a lower form may lie behind a barrier. A path may pass through such a form, and the values still count from the given one.", "the_layer_alone_in_rev-vdW-DF2": {"copies_by_their_bonds": {"O to 3 Ru": 8}}, "search": "The learned potential PET-MAD began 64 scans, tried tops in 80 further arrangements of the spectators, and refined the lowest. DFT tried 2 of its lowest paths, and a lower one may exist. Moves between sites, of the spectators too, are taken to be faster than the step.", "known_errors": ["Against 15 barriers of small molecules on Ru, Rh, Ir and NiAl, derived from measurements (three are those of functionals that match molecular beams, one of them RPBE), the mean absolute error was 0.41 eV (46% of the mean size) in rev-vdW-DF2, 0.50 (55%) in r²SCAN+rVV10, 0.35 (39%) in optB88-vdW and 0.16 (18%) in RPBE. On average rev-vdW-DF2 put the 7 from the gas 0.56 eV (77%) too low, the 5 splittings on the surface 0.29 eV (31%) too low and the 3 recombinations 0.28 eV (22%) too high. In rev-vdW-DF2, 29 differences between them of over 0.2 eV (0.87 on average) were 58% off, and 86% had the right sign. So rev-vdW-DF2 missed our pass mark (0.2 eV and 25%, with differences under 50% off and 85% right in sign). RPBE met it. Trends between faces are barely tested. No measured case had a halogen, a precursor or a large ligand, or was on Mo or a silicide.", "In all 26 whole reactions that were checked against tabulated enthalpies (of metal halides, carbonyls and RuO₄), all four methods put the way from the gaseous precursor to the film too far uphill, by a mean 1.6 to 1.9 eV a molecule (47% to 57% of the mean size). Their spread doesn't show this error, and how it's shared among the steps is unknown.", "That check is of clean faces. Among spectators only two values were checked, water's binding among O on Ru and CO's barrier to burning among O on Rh (with 0.44 of a layer, against the measured 0.5), and the mean absolute error was 0.18 eV (20% of the mean size) in rev-vdW-DF2, 0.33 (37%) in r²SCAN+rVV10, 0.18 (21%) in optB88-vdW and 0.27 (30%) in RPBE. These are too few for a pass.", "A lower arrangement may exist. A fragment that is no step's reactant has seldom had such a start.", "Of 161 random states and tops on covered faces, a search twice as long from another seed found one lower by over 0.1 eV for 29 (18%), by 1.12 eV at most, and only a higher one for 25. It found one for 1 of the 2 that had none.", "In 14 random cases with no spin in the narrower cells, VASP's r²SCAN+rVV10 gave the saddles' heights over their two ends within 0.008 eV of this program's on average (1.0% of their mean size), and 0.04 eV at worst."], "outcome": "On the lowest proposed path DFT couldn't converge this step's saddle, so the barrier is only an estimate, which may be too high or too low. The top is no stationary point: DFT relaxed it with its reacting coordinates held where PET-MAD's path was highest, and with springs on any other bond within the adsorbate that was about to part. Its distances from the slab were held too, as a first relaxation slid away from that point or was otherwise unsound. ", "in_rev-vdW-DF2": {"apart": {"Ru(cymene)(tmm)*": "Ru to 2 Ru; C to 2 Ru; H to 1 Ru", "O*": "O to 3 Ru"}, "at_the_top": {"bonds_to_the_slab_Å": {"O36–Ru(s)": [2.02, 2.02, 2.05]}, "own_bonds_Å": {"Ru1–C2": 2.17, "Ru1–C5": 2.06, "C2–C5": 1.42, "Ru1–C6": 2.2, "C5–C6": 1.45, "Ru1–C9": 2.17, "C5–C9": 1.45, "Ru1–C16": 2.46, "C12–C16": 1.49, "Ru1–C17": 2.23, "C16–C17": 1.41, "Ru1–C19": 2.19, "C17–C19": 1.43, "Ru1–C21": 2.5, "C19–C21": 1.4, "C21–C22": 1.51, "C22–C24": 1.53, "C22–C28": 1.53, "Ru1–C32": 2.52, "C21–C32": 1.39, "Ru1–C34": 2.46, "C16–C34": 1.38, "C32–C34": 1.42}, "bader_charge_e": -0.29, "bader_charges_e": {"Ru1": 0.7, "C2": -0.12, "C5": -0.06, "C6": -0.12, "C9": -0.12, "C12": 0.04, "C16": -0.01, "C17": -0.11, "C19": -0.14, "C21": -0.01, "C22": 0.08, "C24": 0.03, "C28": 0.02, "C32": -0.06, "C34": -0.07, "O36": -0.85}, "work_function_eV": {"the_layer_alone": 5.69, "with_it": 4.17}, "moment_of_the_cell_μB": 0.54, "wavenumbers_cm-1": "63i 14 30 40 42 52 69 85 87 105 107 120 139 169 180 205 236 272 291 301 305 321 329 340 349 363 390 412 427 431 436 511 523 532 614 660 687 724 737 750 776 817 821 856 883 888 904 910 914 918 933 937 948 972 974 1010 1015 1020 1024 1054 1074 1095 1139 1167 1196 1215 1274 1287 1312 1319 1342 1349 1356 1368 1372 1410 1426 1430 1434 1435 1444 1445 1451 1452 1466 1502 1550 1580 2882 2896 2929 2938 2944 2990 2993 3001 3003 3017 3026 3029 3031 3033 3041 3047 3079 3118 3119 3121", "to_the_nearest_spectators_Å": ["H30–O(l) 2.43", "H11–O(l) 2.49", "H15–O(l) 3.08"]}}, "notes": ["Some of the clean face's values are from a cell of another width.", "The clean face's top is no saddle.", "The two faces' tops are bound in unlike ways, so their difference includes a change of path."], "run_times": ["a search for a fragment's layers with the learned potential PET-MAD (137 atoms): 3,325 s on 16 vCPUs (AMD EPYC).", "anneals by molecular dynamics, and relaxations with a learned potential, and not DFT (108 atoms): 91 s on one shared H100.", "relaxations with a learned potential, and not DFT (108 atoms): 1 s on one shared H100.", "rev-vdW-DF2 relaxation of a slab in our DFT code, 4 runs (108 atoms): 76 to 169 s each on 16 vCPUs (AMD EPYC).", "rev-vdW-DF2 single point on a slab in our DFT code, with a search for lower electronic states, 3 runs (108 atoms): 48 to 780 s each on 16 vCPUs (AMD EPYC).", "a search for a fragment's poses with the learned potential PET-MAD (135 atoms): 1,266 s on 16 vCPUs (AMD EPYC).", "a search for a step's saddles with the learned potential PET-MAD, 2 runs (136 to 144 atoms): 6,694 to 9,695 s each on 16 vCPUs (AMD EPYC).", "a search for a fragment's poses among spectators with the learned potential PET-MAD (143 atoms): 604 s on 16 vCPUs (AMD EPYC).", "rev-vdW-DF2 search for a saddle and its ends in our DFT code, with the learned potential PET-MAD choosing the steps (144 atoms): 36,014 s on 16 vCPUs (Intel Xeon).", "r²SCAN+rVV10 single point on a slab in our DFT code, with a search for lower electronic states (108 atoms): 284 s on 16 vCPUs (AMD EPYC).", "optB88-vdW single point on a slab in our DFT code, with a search for lower electronic states (108 atoms): 93 s on 16 vCPUs (AMD EPYC).", "RPBE single point on a slab in our DFT code, with a search for lower electronic states (108 atoms): 75 s on 16 vCPUs (AMD EPYC).", "rev-vdW-DF2 relaxation of a held top in our DFT code, with the learned potential PET-MAD choosing the steps (144 atoms): 1,596 s on 16 vCPUs (Intel Xeon).", "rev-vdW-DF2 single point on a slab in our DFT code, with a search for lower electronic states (144 atoms): 620 s on 32 vCPUs (Intel Xeon).", "r²SCAN+rVV10 single point on a slab in our DFT code, with a search for lower electronic states (144 atoms): 2,124 s on 32 vCPUs (Intel Xeon).", "optB88-vdW single point on a slab in our DFT code, with a search for lower electronic states (144 atoms): 543 s on 32 vCPUs (AMD EPYC).", "RPBE single point on a slab in our DFT code, with a search for lower electronic states (144 atoms): 406 s on 32 vCPUs (Intel Xeon).", "rev-vdW-DF2 force constants of an adsorbate by finite differences in our DFT code, 6 runs (144 atoms): 2,485 to 4,380 s each on 16 vCPUs (AMD EPYC, Intel Xeon)."]}